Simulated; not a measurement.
{"formula": "MgIn2O4", "space_group": "Cm", "property": "orbital make-up of the electronic states", "method": {"name": "r²SCAN, with Löwdin's projections of the states", "program": "our DFT code", "known_error": "In our tests on 61 crystals, our DFT code and VASP agreed within 0.05 eV on a centre and 1 point on a share nine times in ten, but another choice of orbitals often changes a share by 10 to 60% of itself, and typically moves a centre by 0.1 eV, or by 0.3 for an early metal's d and 0.7 for a metal's p."}, "notes": ["Our DFT code projects the states on free atoms' orbitals, made orthogonal by Löwdin's method, and our own script averages over energy, so counts and shares are approximate.", "A shell's centre is the mean energy of the middle 80% of its filled states, over all its element's atoms, and its marks are the means around their 10% and 90% points. Its count includes its share of the bonds, so a formally empty shell has one too.", "What a shell has below the lowest energy that is counted, as in the 2s bands of N, O and F, is left out, so its count can be short.", "Energies are from the valence-band top, and states are counted down to −12 eV, or −17 for In 5s. A shell may have gaps between its marks, so its centre is a mean and needn't be a level. Weight in a distant band can pull a mark far out, and the centre too.", "The shares of the highest filled and the lowest empty state are means over any states that are degenerate with them. Those within 0.3 eV can differ, since a flatter band nearby can outweigh that state.", "The rest of the states lies in shells that aren't named, such as most elements' outer s, or in no orbital, as between the atoms. At the lowest empty state it is so large that the named shells are a poor description. Most metals' empty p shells aren't projected on, so their neighbours' counts and shares take in part of that weight.", "These states are calculated without spin–orbit coupling, which would split In 5p.", "The remaining notes are on the crystal's structure and ground state.", "The gap of an oxide of Zn, Cd, In or tetravalent Sn in r²SCAN is often half the real one."], "structure": {"cell": {"a": 10.82, "b": 6.356, "c": 25.833, "beta": 98.26}, "sites": [["Mg", "2a", 0, 0, 0], ["Mg", "2a", 0.002, 0, 0.4984], ["Mg", "2a", 0.0722, 0, 0.7251], ["Mg", "2a", 0.1995, 0, 0.5983], ["Mg", "2a", 0.2004, 0, 0.0998], ["Mg", "2a", 0.4008, 0, 0.1996], ["Mg", "2a", 0.6013, 0, 0.2993], ["Mg", "2a", 0.5995, 0, 0.8013], ["Mg", "2a", 0.8017, 0, 0.399], ["Mg", "2a", 0.7997, 0, 0.9007], ["In", "2a", 0.1275, 0, 0.8735], ["In", "2a", 0.2729, 0, 0.3254], ["In", "2a", 0.3309, 0, 0.4736], ["In", "2a", 0.4019, 0, 0.7017], ["In", "2a", 0.4711, 0, 0.9265], ["In", "2a", 0.5287, 0, 0.0736], ["In", "2a", 0.6737, 0, 0.5247], ["In", "2a", 0.7327, 0, 0.6757], ["In", "2a", 0.8719, 0, 0.1257], ["In", "2a", 0.9296, 0, 0.2732], ["In", "4b", 0.0518, 0.25, 0.399], ["In", "4b", 0.1508, 0.2501, 0.1995], ["In", "4b", 0.2497, 0.2496, 1], ["In", "4b", 0.3491, 0.2505, 0.8009], ["In", "4b", 0.4545, 0.2544, 0.5988], ["O", "2a", 0.052, 0, 0.6454], ["O", "2a", 0.0634, 0, 0.1503], ["O", "2a", 0.1395, 0, 0.4487], ["O", "2a", 0.1483, 0, 0.9551], ["O", "2a", 0.2525, 0, 0.2443], ["O", "2a", 0.2565, 0, 0.7516], ["O", "2a", 0.3372, 0, 0.0496], ["O", "2a", 0.3528, 0, 0.5552], ["O", "2a", 0.451, 0, 0.8453], ["O", "2a", 0.4645, 0, 0.3498], ["O", "2a", 0.5421, 0, 0.6475], ["O", "2a", 0.5492, 0, 0.155], ["O", "2a", 0.6535, 0, 0.4437], ["O", "2a", 0.6625, 0, 0.9509], ["O", "2a", 0.7382, 0, 0.2491], ["O", "2a", 0.7463, 0, 0.7557], ["O", "2a", 0.8514, 0, 0.0447], ["O", "2a", 0.865, 0, 0.5488], ["O", "2a", 0.9357, 0, 0.8505], ["O", "2a", 0.9502, 0, 0.3545], ["O", "4b", 0.0055, 0.2743, 0.2482], ["O", "4b", 0.0986, 0.2253, 0.5499], ["O", "4b", 0.1045, 0.2256, 0.0487], ["O", "4b", 0.1974, 0.2742, 0.3508], ["O", "4b", 0.2041, 0.2753, 0.8495], ["O", "4b", 0.2965, 0.2259, 0.1513], ["O", "4b", 0.3042, 0.2287, 0.6462], ["O", "4b", 0.3957, 0.274, 0.9519], ["O", "4b", 0.4064, 0.2737, 0.4477], ["O", "4b", 0.4963, 0.2367, 0.7521]], "relaxed_in": "r²SCAN", "starting_structure": "a calculated one from the Materials Project"}, "values": {"filled_shells": {"In 5s": {"electrons_per_atom": 0.6, "centre_eV": -4.52, "lower_mark_eV": -5.4, "upper_mark_eV": -3.0}, "In 5p": {"electrons_per_atom": 0.7, "centre_eV": -2.79, "lower_mark_eV": -4.4, "upper_mark_eV": -1.3}, "O 2p": {"electrons_per_atom": 5.1, "centre_eV": -1.86, "lower_mark_eV": -4.2, "upper_mark_eV": -0.4}}, "shares_within_0.3_eV_of_the_valence_band_top_percent": {"O 2p": 95, "In 5p": 1, "the rest": 4}, "shares_within_0.3_eV_of_the_conduction_band_bottom_percent": {"In 5s": 46, "O 2p": 13, "In 5p": 3, "the rest": 38}, "shares_of_the_highest_filled_state_percent": {"O 2p": 95, "the rest": 4}, "shares_of_the_lowest_empty_state_percent": {"In 5s": 50, "O 2p": 8, "In 5p": 1, "the rest": 42}}, "ground_state": {"method": "r²SCAN", "program": "our DFT code", "energy_above_hull_meV_per_atom": 35, "magnetic_order": "none"}, "run_times": {"this_property": ["Our DFT code, r²SCAN single point with density of states (70 atoms, 5×5×5 k-mesh, 10×10×10 k-mesh for the density of states): 33 min on 16 vCPUs (AMD EPYC)."]}}